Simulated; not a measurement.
{"formula": "SrCaSn2P2", "space_group": "P4mm", "property": "Mössbauer parameters", "of": {"nucleus": "119Sn"}, "method": {"name": "r²SCAN+rVV10", "program": "dft", "known_error": "In our tests its isomer shifts missed 27 measured ones by 0.12 mm/s on average, and its splittings were typically a quarter off, and too large for tin(II)."}, "notes": ["The parameters are for atoms at rest. Velocities are for the γ ray of 23.87 keV. The splitting has the sign of eQVzz, for the excited level's tabulated quadrupole moment Q of −132 mb (Stone, IAEA, INDC(NDS)-0833, 2021). A site's number counts its element's sites in the structure's order.", "The isomer shift is against CaSnO₃ or SnO₂, from the density at the nucleus by a straight line that is fitted to the measured shifts of 27 sites. How well it ranks similar crystals hasn't been tested.", "Spin–orbit coupling is left out, which can move the gradients at and beside Sn. In our tests it moved some heavy elements' by next to nothing, and Bi's in Bi₂Se₃ by over half."], "values": {"sites": {"Sn1": {"isomer_shift_mm_per_s": 2.29, "quadrupole_splitting_mm_per_s": 1.59, "Vzz_1e21_V_per_m2": -19.2, "asymmetry": 0, "Vzz_axis": "along c (towards a neighbouring P)"}, "Sn2": {"isomer_shift_mm_per_s": 2.27, "quadrupole_splitting_mm_per_s": 1.28, "Vzz_1e21_V_per_m2": -15.5, "asymmetry": 0, "Vzz_axis": "along c (towards a neighbouring P)"}}, "mean_isomer_shift_mm_per_s": 2.28}, "structure": {"cell": {"a": 4.266, "c": 8.847}, "sites": [["Sr", "1a", 0, 0, 0], ["Ca", "1b", 0.5, 0.5, 0.3262], ["Sn", "1a", 0, 0, 0.616], ["Sn", "1b", 0.5, 0.5, 0.7175], ["P", "1a", 0, 0, 0.3393], ["P", "1b", 0.5, 0.5, 0.9965]], "relaxed_in": "r²SCAN+rVV10", "starting_structure": "a calculated one from the Open Quantum Materials Database"}, "ground_state": {"method": "r²SCAN+rVV10", "program": "dft", "energy_above_hull_meV_per_atom": 13, "magnetic_order": "none"}, "notes_on_the_results": {"notes": ["By Löwdin's projections, Sn1's valence shell holds 1.45 s and 2.45 p electrons, of which the p orbital along the axis of Vzz holds 0.86 electrons, and the two across it 0.80 each on average; Sn2's valence shell holds 1.46 s and 2.45 p electrons, of which the p orbital along the axis of Vzz holds 0.85 electrons, and the two across it 0.80 each on average. These counts move charge from anions to cations, so they compare only between sites with like neighbours, and to about 0.03 electron. In our tests an imbalance of under 0.2 electron followed the gradient poorly. In a few test crystals an s electron was worth about +3.6 mm/s of shift, and a p electron −0.4."]}, "run_times": {"this_property": ["r²SCAN+rVV10 single point with electric field gradients (6 atoms, 2,400 k-points): 12 s on 16 vCPUs (AMD EPYC).", "r²SCAN+rVV10 single point with electric field gradients (6 atoms, 1,152 k-points): 21 s on 4 vCPUs (AMD EPYC).", "r²SCAN+rVV10 single point (6 atoms, 512 k-points): 19 s on 4 vCPUs (AMD EPYC).", "Together these used 5.9 vCPU-minutes."]}}